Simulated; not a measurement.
{"formula": "VSbS2", "space_group": "C2/c", "property": "plasma frequency and Fermi velocity", "method": {"name": "r²SCAN", "program": "The DFT code and BoltzTraP2 26.3.1", "known_error": "In our tests on 28 metals, its plasma frequencies missed the measured ones by 13% in the median and were mostly too high, most of all in the magnets Fe and FeSn, at 1.7 and 2.6 times the measured."}, "notes": ["BoltzTraP2 interpolated the bands from 16002 irreducible k-points. The sums over the Fermi surface are at 300 K, without spin–orbit coupling. The plasma frequency is Drude's, unscreened. All electrons are taken to have one mean free path λ, which isn't calculated. Correlations that make electrons heavier are left out.", "These are the figures of the magnetic order that is given, and can change much with that order.", "The remaining notes are on the crystal's structure and ground state.", "Without a U, r²SCAN can turn an insulating sulfide or selenide with moments into a metal, as r²SCAN did GaV₄S₈ in our tests, though most such metals had no gap in HSE06 either.", "r²SCAN can give a metal moments that are too large, or that the real one lacks, and can choose the wrong order."], "caution": "The crystal's structure or ground state is in some doubt; see the notes after the results.", "values": {"plasma_frequency_eV": 3.96, "rms_fermi_velocity_1e5_m_per_s": 6.12, "resistivity_times_mean_free_path_1e-16_ohm_m2": 23.1, "lowest_plasma_frequency_eV": 1.29, "highest_plasma_frequency_eV": 4.83, "resistivity_times_mean_free_path_along_best_axis_1e-16_ohm_m2": 14.9, "resistivity_times_mean_free_path_along_worst_axis_1e-16_ohm_m2": 105}, "structure": {"cell": {"a": 16.488, "b": 3.354, "c": 6.075, "beta": 98.66}, "sites": [["V", "4c", 0.25, 0.25, 0], ["Sb", "4e", 0, 0.1425, 0.25], ["S", "8f", 0.1656, 0.2438, 0.2985]], "relaxed_in": "r²SCAN", "starting_structure": "a calculated one from the Alexandria database"}, "ground_state": {"method": "r²SCAN", "program": "dft", "energy_above_hull_meV_per_atom": 83, "magnetic_order": "antiferromagnetic"}, "notes_on_the_results": {"notes": ["The plasma frequency is 4.83 eV along b, 4.69 at 2° from c and 1.29 at 2° from the normal to the bc plane, with a root mean square of 3.96. On their own k-mesh, these sums have 0.33 states per eV and atom at the Fermi level.", "The resistivity times λ is 14.9 × 10⁻¹⁶ Ω m² along b, 18.9 at 4° from c and 105 at 4° from the normal to the bc plane, with a harmonic mean of 23.1.", "The remaining notes are on the crystal's structure and ground state.", "Against the structure on which the magnetic orders were first compared, the lowest one's relaxation strains the crystal by up to 3.0% and shifts atoms by up to 0.05 Å."]}, "run_times": {"this_property": ["r²SCAN single point with band energies, 30 runs (8 atoms, 576 k-points, spin-polarised): from 26 s (bands at 320 k-points) to 93 s (bands at 883 k-points) on 16 vCPUs, summing to 25 min.", "BoltzTraP2, band interpolation and Boltzmann transport, 3 runs (8 atoms, 10 bands): from 7 s (244 irreducible k-points) to 18 s (1,823 irreducible k-points) on 4 vCPUs (AMD EPYC), summing to 34 s.", "BoltzTraP2, band interpolation and Boltzmann transport, 2 runs (8 atoms, 10 bands): 79 s (5,294 irreducible k-points) and 16 min (16,002 irreducible k-points) on 32 vCPUs.", "Together these used 16 vCPU-hours."]}}